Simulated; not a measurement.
{"formula": "TiVO4", "space_group": "C2", "property": "Bader charges", "method": {"name": "r²SCAN+U (U = 1.4 eV on Ti and 1 eV on V), with Bader's analysis of the density", "program": "our DFT code", "known_error": "In our tests on over 100 crystals, our DFT code's and VASP's mean charges of an element differed by 0.01 e in the median, and by about 0.3 e at most, in perchlorates, where our DFT code's match a calculation with all the electrons."}, "notes": ["Sites are numbered by element in the order of the structure's list, and are given only where an element's atoms differ by 0.05 e or more.", "A Bader charge is not an oxidation state: in a salt it's usually smaller, and in an alloy it also counts how the atoms share the space.", "Our own script averages the atoms' charges, and gives any maximum of the density on a bond between two like atoms of a non-metal or metalloid to those atoms.", "The remaining notes are on the crystal's structure and ground state.", "r²SCAN+U can choose the wrong magnetic order, or give one to a crystal that really has none.", "A U can give moments to a compound with one d electron that really has none, as it does the metal SrVO₃, and VO₂, whose ions really pair.", "With a U, an order of the d orbitals can distort a crystal far more than it really does."], "caution": "The crystal's structure or ground state is in some doubt; see the notes after the results.", "structure": {"cell": {"a": 19.88, "b": 5.304, "c": 5.309, "beta": 105.24}, "sites": [["Ti", "2a", 0, 0, 0], ["Ti", "2b", 0, 0.4796, 0.5], ["Ti", "4c", 0.2475, 0.9803, 0.7579], ["V", "4c", 0.1223, 0.7287, 0.8914], ["V", "4c", 0.1274, 0.2326, 0.3908], ["O", "4c", 0.0189, 0.2368, 0.2711], ["O", "4c", 0.025, 0.7366, 0.7749], ["O", "4c", 0.1044, 0.9925, 0.1141], ["O", "4c", 0.1055, 0.4795, 0.5921], ["O", "4c", 0.1436, 0.4891, 0.1314], ["O", "4c", 0.1459, 0.9757, 0.6539], ["O", "4c", 0.225, 0.2316, 0.47], ["O", "4c", 0.2305, 0.7376, 0.9892]], "relaxed_in": "r²SCAN+U (U = 1.4 eV on Ti and 1 eV on V)", "starting_structure": "a calculated one from the Materials Project"}, "values": {"mean_charges_e": {"Ti": 2.41, "V": 2.23, "O": -1.16}, "charges_of_unlike_sites_e": {"O1": -1.18, "O2": -1.17, "O3": -1.16, "O4": -1.14, "O5": -1.12, "O6": -1.16, "O7": -1.17, "O8": -1.18}, "mean_basin_volumes_Å3": {"Ti": 6.9, "V": 7.0, "O": 13.4}}, "ground_state": {"method": "r²SCAN+U", "program": "our DFT code", "energy_above_hull_meV_per_atom": 27, "magnetic_order": "ferromagnetic", "kind_of_order_is_decided_in_this_method": false}, "notes_on_the_results": {"notes": ["The remaining notes are on the crystal's structure and ground state.", "The crystal's relaxation began in space group I-42d with 24 atoms in the primitive cell, and didn't keep that symmetry.", "Another structure of this formula, one from Alexandria in space group C2/m, lies 22 meV per atom below the crystal.", "The magnetic order is undecided, since the lowest states are too close to rank with confidence.", "The gap depends on the order: in r²SCAN+U and on the same k-points, another state, with opposed spins and no net moment, has a gap that is 0.11 eV wider."]}, "run_times": {"this_property": ["Our DFT code, r²SCAN+U single point with Bader charges (24 atoms, 144 k-points, spin-polarised): 41 s on 16 vCPUs (AMD EPYC)."]}}